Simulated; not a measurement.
{"series": "Core levels of the products of the adsorption of H2S on bare silicides and aluminides", "what_changes": "the compound", "about": "These values are gathered from the members' own records, and the series may have further members that aren't given here. A pair of members is compared in the methods that have both. The methods disagree on it if two put it in opposite orders, each by more than any stated margin, and it's otherwise too close to tell if one is within that margin. Signs are counted likewise. A percentage is null where the mean size is within the margin. Agreement between methods doesn't show that they're right.", "quantities": [{"quantity": "S 2p3/2 binding energy from the Fermi level, in eV", "methods_and_checks": ["Plane-wave PAW DFT in VASP 6.6.1, as the difference of total energies with and without a core hole, corrected on a surface for the hole's periodic images. Each functional takes the same structure, which r²SCAN+rVV10 in our DFT code relaxed, mostly from a learned potential's proposal. Each element's binding energies are tied to one measured line, so the functionals' agreement on their size shows little, and it's their changes between members that test them. The runs have a frozen core, and on our test molecules r²SCAN's 2p shifts of Al, Si, P and S were on average 6 to 7% larger than all-electron PySCF's, by up to 0.6 eV, and some metals' were off by as large a share or more. A small shift whose initial- and final-state parts nearly cancel can be off by a larger one. A member with unlike atoms of an element gives the sort that its note names. Unless the quantity names an element, that atom can be of another element from one member to the next, as the one that binds comes first. Outside metals each face has its own zero, its vacuum level, so a change of binding energy between faces includes that of their potentials, and spectra wouldn't show it as it stands. Members can differ in their site and coverage, and their own records have the known errors."], "members": [{"member": "bare C54-TiSi₂(001)", "note": "2p3/2 of S in SH, bonded to H, and to Si and Ti of the surface; its sort is unchecked against measurements", "r²SCAN": 162.53, "RPBE": 162.51, "PBEsol": 162.55}, {"member": "bare CoSi₂(111), ending in a Si–Co–Si trilayer", "note": "2p3/2 of S in SH, bonded to H, and to Si and Co of the surface; its sort is unchecked against measurements", "r²SCAN": 162.55, "RPBE": 162.6, "PBEsol": 162.63}, {"member": "bare NiSi(010), in the setting Pnma, whose b is the shortest axis", "note": "2p3/2 of S in SH, bonded to H, and to Si of the surface; its sort is unchecked against measurements", "r²SCAN": 162.07, "RPBE": 162.09, "PBEsol": 162.1}, {"member": "bare RuAl(110)", "note": "2p3/2 of S, bonded to 2 Ru and Al of the surface; its sort is unchecked against measurements", "r²SCAN": 161.09, "RPBE": 161.21, "PBEsol": 161.32}], "agreement": {"margin": 0.1, "all methods": {"on_each_member's_sign": {"agree": 4, "disagree": 0}, "on_each_pair's_order": {"agree": 5, "disagree": 0, "too_close_to_tell": 1}}, "RPBE against r²SCAN": {"on_each_member's_sign": {"agree": 4, "disagree": 0}, "on_each_pair's_order": {"agree": 5, "disagree": 0, "too_close_to_tell": 1}, "mean_difference": 0.0425, "mean_absolute_difference_as_percent_of_the_mean_size": 0.0, "mean_absolute_difference_in_changes_between_members_as_percent_of_their_mean_size": 9.3}, "PBEsol against r²SCAN": {"on_each_member's_sign": {"agree": 4, "disagree": 0}, "on_each_pair's_order": {"agree": 5, "disagree": 0, "too_close_to_tell": 1}, "mean_difference": 0.09, "mean_absolute_difference_as_percent_of_the_mean_size": 0.1, "mean_absolute_difference_in_changes_between_members_as_percent_of_their_mean_size": 14.0}}}, {"quantity": "shift from free H2S's S bonded to 2 H, in eV", "methods_and_checks": ["Plane-wave PAW DFT in VASP 6.6.1, as the difference of total energies with and without a core hole, corrected on a surface for the hole's periodic images. Each functional takes the same structure, which r²SCAN+rVV10 in our DFT code relaxed, mostly from a learned potential's proposal. Each element's binding energies are tied to one measured line, so the functionals' agreement on their size shows little, and it's their changes between members that test them. The runs have a frozen core, and on our test molecules r²SCAN's 2p shifts of Al, Si, P and S were on average 6 to 7% larger than all-electron PySCF's, by up to 0.6 eV, and some metals' were off by as large a share or more. A small shift whose initial- and final-state parts nearly cancel can be off by a larger one. A member with unlike atoms of an element gives the sort that its note names. Unless the quantity names an element, that atom can be of another element from one member to the next, as the one that binds comes first. Outside metals each face has its own zero, its vacuum level, so a change of binding energy between faces includes that of their potentials, and spectra wouldn't show it as it stands. Members can differ in their site and coverage, and their own records have the known errors."], "members": [{"member": "bare C54-TiSi₂(001)", "note": "2p3/2 of S in SH, bonded to H, and to Si and Ti of the surface; counted from free H2S's S bonded to 2 H; its sort is unchecked against measurements", "r²SCAN": -3.91, "RPBE": -4.03, "PBEsol": -3.81}, {"member": "bare CoSi₂(111), ending in a Si–Co–Si trilayer", "note": "2p3/2 of S in SH, bonded to H, and to Si and Co of the surface; counted from free H2S's S bonded to 2 H; its sort is unchecked against measurements", "r²SCAN": -2.35, "RPBE": -2.55, "PBEsol": -2.37}, {"member": "bare NiSi(010), in the setting Pnma, whose b is the shortest axis", "note": "2p3/2 of S in SH, bonded to H, and to Si of the surface; counted from free H2S's S bonded to 2 H; its sort is unchecked against measurements", "r²SCAN": -3.41, "RPBE": -3.57, "PBEsol": -3.37}, {"member": "bare RuAl(110)", "note": "2p3/2 of S, bonded to 2 Ru and Al of the surface; counted from free H2S's S bonded to 2 H; its sort is unchecked against measurements", "r²SCAN": -4.36, "RPBE": -4.41, "PBEsol": -4.09}], "agreement": {"margin": 0.1, "all methods": {"on_each_member's_sign": {"agree": 4, "disagree": 0}, "on_each_pair's_order": {"agree": 6, "disagree": 0}}, "RPBE against r²SCAN": {"on_each_member's_sign": {"agree": 4, "disagree": 0}, "on_each_pair's_order": {"agree": 6, "disagree": 0}, "mean_difference": -0.132, "mean_absolute_difference_as_percent_of_the_mean_size": 3.8, "mean_absolute_difference_in_changes_between_members_as_percent_of_their_mean_size": 7.5}, "PBEsol against r²SCAN": {"on_each_member's_sign": {"agree": 4, "disagree": 0}, "on_each_pair's_order": {"agree": 6, "disagree": 0}, "mean_difference": 0.0975, "mean_absolute_difference_as_percent_of_the_mean_size": 3.1, "mean_absolute_difference_in_changes_between_members_as_percent_of_their_mean_size": 14.2}}}, {"quantity": "shift from the substrate's own line, of a surface atom that the species has changed, in eV", "methods_and_checks": ["Plane-wave PAW DFT in VASP 6.6.1, as the difference of total energies with and without a core hole, corrected on a surface for the hole's periodic images. Each functional takes the same structure, which r²SCAN+rVV10 in our DFT code relaxed, mostly from a learned potential's proposal. Each element's binding energies are tied to one measured line, so the functionals' agreement on their size shows little, and it's their changes between members that test them. The runs have a frozen core, and on our test molecules r²SCAN's 2p shifts of Al, Si, P and S were on average 6 to 7% larger than all-electron PySCF's, by up to 0.6 eV, and some metals' were off by as large a share or more. A small shift whose initial- and final-state parts nearly cancel can be off by a larger one. A member with unlike atoms of an element gives the sort that its note names. Unless the quantity names an element, that atom can be of another element from one member to the next, as the one that binds comes first. Outside metals each face has its own zero, its vacuum level, so a change of binding energy between faces includes that of their potentials, and spectra wouldn't show it as it stands. Members can differ in their site and coverage, and their own records have the known errors."], "members": [{"member": "bare C54-TiSi₂(001)", "note": "2p3/2 of surface Ti bonded to H and 8 Si, and to S of the species; its sort is unchecked against measurements", "r²SCAN": 0.62, "RPBE": 0.58, "PBEsol": 0.57}, {"member": "bare CoSi₂(111), ending in a Si–Co–Si trilayer", "note": "2p3/2 of surface Co bonded to 7 Si, and to S of the species; its sort is unchecked against measurements", "r²SCAN": -0.17, "RPBE": -0.18, "PBEsol": -0.17}, {"member": "bare NiSi(010), in the setting Pnma, whose b is the shortest axis", "note": "2p3/2 of surface Si bonded to 4 Ni and Si, and to S of the species; its sort is unchecked against measurements", "r²SCAN": -0.02, "RPBE": -0.05, "PBEsol": -0.03}, {"member": "bare RuAl(110)", "note": "3d5/2 of surface Ru bonded to H, 6 Al and 4 Ru, and to S of the species; its sort is unchecked against measurements", "r²SCAN": 0.46, "RPBE": 0.43, "PBEsol": 0.42}], "agreement": {"margin": 0.1, "all methods": {"on_each_member's_sign": {"agree": 3, "disagree": 0, "too_close_to_tell": 1}, "on_each_pair's_order": {"agree": 6, "disagree": 0}}, "RPBE against r²SCAN": {"on_each_member's_sign": {"agree": 3, "disagree": 0, "too_close_to_tell": 1}, "on_each_pair's_order": {"agree": 6, "disagree": 0}, "mean_difference": -0.0275, "mean_absolute_difference_as_percent_of_the_mean_size": 8.7, "mean_absolute_difference_in_changes_between_members_as_percent_of_their_mean_size": 3.2}, "PBEsol against r²SCAN": {"on_each_member's_sign": {"agree": 3, "disagree": 0, "too_close_to_tell": 1}, "on_each_pair's_order": {"agree": 6, "disagree": 0}, "mean_difference": -0.025, "mean_absolute_difference_as_percent_of_the_mean_size": 7.9, "mean_absolute_difference_in_changes_between_members_as_percent_of_their_mean_size": 6.3}}}]}